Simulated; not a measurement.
{"formula": "Y2Mg3UN6", "space_group": "C2/m", "property": "relaxed structure and formation energy", "method": {"name": "r²SCAN", "program": "dft", "known_error": "On compounds of Pa to Cm in our tests, with or without rVV10, it missed over 50 measured formation enthalpies by 0.07 to 0.08 eV per atom and 147 volumes by 2.2% on average. Its competing phases and elements may have used any of our builds. Put on one zero, their energies agreed within 0.13 meV per atom in nine of ten, but about one magnetic run in fifty ended in another state."}, "notes": ["A learned potential took the relaxation's first steps, and DFT finished it. No distortion of lower symmetry was looked for, except any that an order of spins or orbitals brings, so the crystal may be unstable against one.", "The values with spin–orbit coupling rest on a further run, with no atom moved. All the others leave it out. With Pa to Cm we haven't tested the coupling's effect on the formation energy against measurement, and it can differ much between functionals and between programs.", "The hull is built from a list of measured and predicted phases of these elements, in the same method. Most of those were relaxed by a learned potential and then loosely by DFT, which in a few left the potential's cell as it was.", "In our tests the cohesive energies of 22 transition metals missed by 0.4 eV per atom on average, and a compound carries its elements' errors in proportion.", "In our tests the cohesive energies of Th to Cm missed by up to 1 eV per atom.", "A label such as Mg1 counts that element's sites, in the structure's order.", "Our list of phases has no other structure of this formula, so none was compared.", "In our tests against measurement, r²SCAN bound U₂N₃ too strongly, by 0.12 to 0.15 eV per atom, though it had UN's formation energy right.", "Uranium has no stable isotope, so this crystal is radioactive.", "The gap in r²SCAN is typically 20 to 30% too narrow, by our tests.", "With spin–orbit coupling a gap in r²SCAN is usually too narrow, so it needn't be nearer the real one than the gap without."], "structure": {"cell": {"a": 5.832, "b": 10.129, "c": 5.548, "beta": 110.43}, "sites": [["Y", "4g", 0, 0.1672, 0], ["Mg", "2c", 0, 0, 0.5], ["Mg", "4h", 0, 0.3376, 0.5], ["U", "2b", 0, 0.5, 0], ["N", "4i", 0.2679, 0, 0.235], ["N", "8j", 0.2373, 0.3438, 0.2452]], "relaxed_in": "r²SCAN", "before_relaxation": {"source": "a calculated one from the Alexandria database", "space_group": "C2/m", "cell": {"a": 5.871, "b": 10.192, "c": 5.577, "beta": 110.5}, "sites": [["Y", "4g", 0, 0.1672, 0], ["Mg", "2c", 0, 0, 0.5], ["Mg", "4h", 0, 0.3377, 0.5], ["U", "2b", 0, 0.5, 0], ["N", "4i", 0.2681, 0, 0.2346], ["N", "8j", 0.2368, 0.3442, 0.2445]]}}, "values": {"formation_energy_eV_per_atom": -1.452, "energy_above_hull_meV_per_atom": 77, "cohesive_energy_eV_per_atom": 5.42, "band_gap_eV": 1.45, "gap_is_direct": false, "least_direct_gap_eV": 1.53, "density_g_per_cm3": 6.19, "volume_Å3_per_atom": 12.8, "magnetic_order": "none", "formation_energy_with_spin_orbit_eV_per_atom": -1.472, "band_gap_with_spin_orbit_eV": 1.32, "least_direct_gap_with_spin_orbit_eV": 1.32, "dimensions_of_bonding": 3, "is_polar": false, "nearest_neighbours_Å": {"U–N": 2.18, "Mg–N": 2.3, "Y–N": 2.36}, "neighbours": {"Y": "6 N (2 at 2.36 and 4 at 2.38 Å), 6 Mg (4 at 3.25 and 2 at 3.27 Å), 3 Y (2 at 3.36 and 1 at 3.39 Å) and 3 U at 3.37 Å [YN₆ octahedron, angles 81 to 95°]", "Mg1": "6 N (4 at 2.31 and 2 at 2.49 Å) [MgN₆ octahedron, angles 86 to 94°]", "Mg2": "6 N (4 at 2.30 and 2 at 2.49 Å) [MgN₆ octahedron, angles 85 to 93°]", "U": "6 N (2 at 2.18 and 4 at 2.23 Å), 6 Mg (4 at 3.23 and 2 at 3.25 Å) and 6 Y at 3.37 Å [UN₆ octahedron]", "N1": "1 U at 2.18 Å, 3 Mg (2 at 2.30 and 1 at 2.49 Å) and 2 Y at 2.36 Å", "N2": "1 U at 2.23 Å, 3 Mg (1 at 2.30, 1 at 2.31 and 1 at 2.49 Å) and 2 Y at 2.38 Å"}, "shortest_distances_of_other_pairs_Å": {"Mg–Mg": 3.29}, "lowest_mixture_of_other_formulas": [{"formula": "Mg3UN4", "space_group": "I4/mmm", "share_of_atoms": 0.667, "formation_energy_eV_per_atom": -1.314, "structure_is_by_analogy": true}, {"formula": "YN", "space_group": "Fm-3m", "share_of_atoms": 0.333, "formation_energy_eV_per_atom": -1.959, "structure_is_from": "the Materials Project"}], "energy_above_that_mixture_meV_per_atom": 77}, "notes_on_the_results": {"notes": ["Through its 6 N, Y shares edges with 3 Y, 6 Mg and 3 U, and corners with 6 Mg. Through its 6 N, each Mg shares edges with 4 Y, 6 Mg and 2 U, and corners with 4 Y and 2 U. Through its 6 N, U shares edges with 6 Y and 6 Mg, and corners with 6 Mg.", "The formation energy is relative to hcp Y (ferromagnetic in r²SCAN, unlike the real metal; the moments lower that metal by about 40 meV per Y atom), hcp Mg, α-U and N₂ molecules.", "No moments survive from a start with parallel spins.", "The band gap is indirect, from a point near k = (0.17, 0, −0.31) to the zone-boundary point k = (0, 1, 0.5). The least direct gap lies at a point near k = (0.06, 1, −0.5). Here k is in the reciprocal axes of the conventional cell."]}, "run_times": {"relaxation_and_ground_state": ["The learned potential PET-OMat, first guess at the structure, which DFT may not use (12 atoms): 10 s on 4 vCPUs (AMD EPYC).", "r²SCAN single point, 3 runs (12 atoms): from 7 s (36 k-points) to 22 s (270 k-points) on 4 vCPUs (Intel Xeon), summing to 42 s.", "r²SCAN relaxation (12 atoms, 4×4×4 k-mesh, 7 steps): 56 s on 4 vCPUs (Intel Xeon).", "r²SCAN single point with band energies (12 atoms, 4×4×4 k-mesh, bands at 129 k-points): 15 s on 16 vCPUs (Intel Xeon).", "r²SCAN single point with band energies, 2 runs (12 atoms, 4×4×4 k-mesh): 13 s (bands at 34 k-points) and 16 s (bands at 41 k-points) on 4 vCPUs (Intel Xeon).", "r²SCAN+SOC single point with band energies, 2 runs (12 atoms, 36 k-points): 6 s (with a search for the band edges over many further k-points) and 8 s (bands at 12 k-points) on 16 vCPUs.", "Together these used 17 vCPU-minutes."]}}